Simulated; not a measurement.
{"formula": "SnB4O7", "space_group": "Pmn2_1", "property": "point defect", "of": {"defect": "Cl on O's site", "site": ["O", "2a", 0, 0.768, 0.3361]}, "method": {"name": "DD-RSH-CAM supercell at one k-point, with the atoms held where r²SCAN left them after a search in PBEsol, and corrected for its size", "program": "VASP 6.6.1, with our DFT code for the band gap and the permittivities, and pydefect 0.10.1 for the correction", "known_error": "Seventeen donors' levels were 0.19 eV from measured ones on average, but the six deeper than 0.1 eV were 0.4 off and the worst 1.7."}, "notes": ["Only the nearest neighbours are listed, so longer bonds may be left out.", "In our tests on nine oxides of Zn, Cd or main-group metals, DD-RSH-CAM's gap was always wider than the measured one, by 0.7 eV on average. So this gap may be too wide, and levels may lie nearer one edge or both than is given.", "The remaining notes are on the crystal's structure and ground state.", "The measured crystal that matches it was made under high pressure, and may be only metastable at normal pressure.", "The gap in r²SCAN is typically 20 to 30% too narrow, by our tests."], "caution": "Some of these results are doubtful; see the notes after them.", "structure": {"cell": {"a": 10.872, "b": 4.451, "c": 4.237}, "sites": [["Sn", "2a", 0, 0.1705, 0], ["B", "4b", 0.1227, 0.6721, 0.445], ["B", "4b", 0.2489, 0.8238, 0.9143], ["O", "2a", 0, 0.768, 0.3361], ["O", "4b", 0.1382, 0.7273, 0.7744], ["O", "4b", 0.143, 0.3591, 0.3645], ["O", "4b", 0.2189, 0.8713, 0.2684]], "relaxed_in": "r²SCAN", "starting_structure": "a measured one from the Crystallography Open Database"}, "values": {"host_band_gap_eV": 5.89, "stable_charges": [1, 0, -1], "further_charges_may_be_stable": true, "transition_levels": [{"charges": "+1/0", "above_valence_band_eV": 5.07, "below_conduction_band_eV": 0.82}, {"charges": "0/-1", "above_valence_band_eV": 5.45, "below_conduction_band_eV": 0.44}]}, "ground_state": {"method": "r²SCAN", "program": "our DFT code", "energy_above_hull_meV_per_atom": 0, "magnetic_order": "none"}, "notes_on_the_results": {"notes": ["Charges from +1 to −1 were calculated, in a supercell of 120 atoms whose images lie 9.6 Å apart. There, at one mean-value k-point, away from Γ, VASP relaxed twelve defect structures with PBEsol, and then, with r²SCAN, the best at each charge that the defect held. A relaxation stops, often at its first step in the second functional, once it is predicted to gain under 4 meV more in the first or 8 meV in the second, and that gain is counted. One that runs out of steps may have up to 50 meV left. The size correction (after Kumagai and Oba) uses a static permittivity of 13 to 27 by axis. Of three sites it is on the one that is lowest at a charge of +1, by 0.42 and 1.24 eV in PBEsol. Its other charges were started only there, and on another site its levels may differ. Of the four sites that O has, only three were calculated.", "VASP then ran DD-RSH-CAM on three of the defect's structures and on the perfect cell, with the atoms held. Those are the states that were stable in r²SCAN or might become so, and the hybrid hasn't tested any other charge. The valence-band top is the perfect cell's highest level, moved by r²SCAN's step from its k-point to the true top, and the gap of 5.9 eV is DD-RSH-CAM's by our DFT code. These values leave out spin–orbit coupling, which narrows the ground state's gap by 0.05 eV. DD-RSH-CAM's share of exact exchange falls from 100% at short range to 27% at long range, which is the inverse of the crystal's electronic permittivity, and is half way between at 0.3 Å.", "As the Fermi level rises through the gap, the defect's charge goes from +1 to 0, then −1. (+1/0) lies 5.07 eV above the valence-band top and 0.82 eV below the conduction-band bottom. (0/−1) lies 5.45 eV above the valence-band top and 0.44 eV below the conduction-band bottom.", "Counting from the valence-band top, the study from r²SCAN's energies, in HSE06's gap of 4.8 eV, has (+1/0) at 4.19 eV. That puts (+1/0) 0.60 eV below HSE06's conduction-band bottom. That study's energy at a charge of 0 isn't plain r²SCAN's, whose self-interaction tends to spread a carrier. The trapped electron's energy is taken from its orbital, as calculated in the same structure without that carrier.", "At a charge of +1, it has 2 B at 1.91 Å and 1 Sn at 2.75 Å, where O had 2 B at 1.47 Å and 1 Sn at 2.29 Å, and lies 0.3 Å off the site, and one Sn atom has moved 0.7 Å away from the defect's site. At a charge of 0, with one unpaired electron and 52% of the atoms' spin on one Sn, it has 2 B at 1.92 Å and 1 Sn at 2.75 Å, where O had 2 B at 1.47 Å and 1 Sn at 2.29 Å, and one Sn atom has moved 0.7 Å away from the defect's site. At a charge of −1, it has 1 B at 1.81 Å and 1 Sn at 2.66 Å, where O had 2 B at 1.47 Å and 1 Sn at 2.29 Å (of which 1 B is now 2.70 Å away), and one B atom has moved 1.2 Å away from the defect's site.", "With self-interaction taken out, the study in r²SCAN traps an electron 0.60 eV from the conduction-band bottom, at a charge of 0. Methods can differ by half an eV or more on such a carrier, even on one structure.", "At a charge of −1 the extra electrons spread widely from each of the search's usual starting structures that settled in PBEsol, whose conduction band lies too low. So three distorted starting structures were relaxed again at a k-point where that band lies 0.46 eV higher. The lowest structure that kept those electrons localised was relaxed in r²SCAN at the usual k-point, and kept them there too.", "No starting structure put a second electron into the first one's distortion, so a state with two may lie lower than any here, which would deepen its level or add one."]}, "run_times": {"this_property": ["Our DFT code, r²SCAN DFPT permittivity and Born charges with their ground state (24 atoms, 60 k-points, further k-points of its own for the field's response): 15 s on 16 vCPUs (AMD EPYC).", "Our DFT code, RPA@r²SCAN dielectric matrix at one q-point with its ground state (24 atoms, 4 k-points, 855 empty bands, 150 eV screening cutoff): 34 s on 16 vCPUs (Intel Xeon).", "Our DFT code, DD-RSH-CAM single point (24 atoms, 36 k-points): 76 s on 16 vCPUs (Intel Xeon).", "Our DFT code, DD-RSH-CAM's screened stand-in single point with band energies (24 atoms, 36 k-points, bands at 1 k-point): 75 s on 16 vCPUs (Intel Xeon).", "Our DFT code, r²SCAN single point (24 atoms, 60 k-points): 15 s on 4 vCPUs (AMD EPYC).", "Our DFT code, HSE06 single point with band energies (24 atoms, 36 k-points, bands at 1 k-point): 51 s on 16 vCPUs (AMD EPYC).", "Our DFT code, r²SCAN single point with band energies (24 atoms, 147 k-points, bands at 4 k-points): 25 s on 4 vCPUs (AMD EPYC).", "Our DFT code, r²SCAN DFPT Γ-point phonons, permittivity and Born charges with their ground state (24 atoms, 60 k-points, further k-points of its own for the field's response): 56 s on 16 vCPUs (AMD EPYC).", "pydefect, finite-size charge corrections, 22 runs: 2 to 6 s each on 4 vCPUs (AMD EPYC), summing to 61 s.", "Its runs, timed or not, include those on the perfect crystal, and the semilocal search for the defect's structures."]}}